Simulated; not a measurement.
{"formula": "SrPd2Si2", "space_group": "Fddd", "property": "plasma frequency and Fermi velocity", "method": {"name": "r²SCAN", "program": "The DFT code and BoltzTraP2 26.3.1", "known_error": "In our tests on 28 metals, its plasma frequencies missed the measured ones by 13% in the median and were mostly too high, most of all in the magnets Fe and FeSn, at 1.7 and 2.6 times the measured."}, "notes": ["BoltzTraP2 interpolated the bands from 1323 irreducible k-points. The sums over the Fermi surface are at 300 K, without spin–orbit coupling. The plasma frequency is Drude's, unscreened. All electrons are taken to have one mean free path λ, which isn't calculated. Correlations that make electrons heavier are left out."], "caution": "The crystal's structure or ground state is in some doubt; see the notes after the results.", "structure": {"origin_choice": 2, "cell": {"a": 5.836, "b": 10.42, "c": 13.032}, "sites": [["Sr", "8a", 0.125, 0.125, 0.125], ["Pd", "16g", 0.125, 0.125, 0.5148], ["Si", "16f", 0.125, 0.4373, 0.125]], "relaxed_in": "r²SCAN", "starting_structure": "a calculated one from the Alexandria database"}, "values": {"plasma_frequency_eV": 3.78, "rms_fermi_velocity_1e5_m_per_s": 4.76, "resistivity_times_mean_free_path_1e-16_ohm_m2": 17.3, "lowest_plasma_frequency_eV": 3.63, "highest_plasma_frequency_eV": 4.02, "resistivity_times_mean_free_path_along_best_axis_1e-16_ohm_m2": 15.0, "resistivity_times_mean_free_path_along_worst_axis_1e-16_ohm_m2": 18.8}, "ground_state": {"method": "r²SCAN", "program": "dft", "energy_above_hull_meV_per_atom": 74, "magnetic_order": "none"}, "notes_on_the_results": {"notes": ["The plasma frequency is 4.02 eV along a, 3.67 along b and 3.63 along c, with a root mean square of 3.78. On their own k-mesh, these sums have 0.48 states per eV and atom at the Fermi level.", "The resistivity times λ is 15.0 × 10⁻¹⁶ Ω m² along a, 18.7 along b and 18.8 along c, with a harmonic mean of 17.3.", "The remaining notes are on the crystal's structure and ground state.", "The crystal lies 74 meV per atom above another structure of this formula, one from the Materials Project in space group I4/mmm."]}, "run_times": {"this_property": ["r²SCAN single point with band energies, 7 runs (10 atoms, 240 k-points): from 17 s (bands at 95 k-points) to 43 s (bands at 475 k-points) on 16 vCPUs (Intel Xeon), summing to 3.4 min.", "BoltzTraP2, band interpolation and Boltzmann transport, 4 runs (10 atoms, 6 bands): from 4 s (95 irreducible k-points) to 11 s (1,323 irreducible k-points) on 4 vCPUs (Intel Xeon), summing to 26 s.", "Together these used 56 vCPU-minutes."]}}